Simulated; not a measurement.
{"formula": "NaU(SO4)2·H2O", "space_group": "P3_221", "property": "lattice thermal conductivity", "of": {"temperature_K": 300}, "method": {"name": "harmonic phonons by finite displacements in r²SCAN+U", "program": "Our DFT code for the forces and phonopy 4.13 for the interpolation, with our own scripts for the force constants and sums", "known_error": "In our tests of r²SCAN, 11 of 136 crystals with a measured structure had an imaginary mode, and in 7 crystals whose lowest mode was at 20i to 73i cm⁻¹, VASP's lay within 9 cm⁻¹ of it."}, "notes": ["The vibrations are calculated without spin–orbit coupling, which can shift them with such heavy atoms.", "The remaining notes are on the crystal's structure and ground state.", "The ground state's moments on uranium are the spins alone, without the orbital moments that spin–orbit coupling brings. The real moments on uranium, and their order, may be quite different, or they may vanish.", "In our tests on UO₂, CeO₂ and CeF₃, the gap in r²SCAN+U was about 1 to 3 eV too narrow (against the measured gaps in Chen and Kaltsoyannis, J. Phys. Chem. C 126, 11426, 2022; Lukens et al., Chemical Science, 2023; and Itoh et al., Journal of Luminescence, 2009).", "With spin–orbit coupling a gap in r²SCAN+U is usually too narrow, so it needn't be nearer the real one than the gap without.", "r²SCAN+U can choose the wrong magnetic order, or give one to a crystal that really has none."], "caution": "Some of these results are doubtful; see the notes after them.", "structure": {"cell": {"a": 7.071, "c": 12.878}, "sites": [["Na", "3a", 0.4736, 0, "2/3"], ["U", "3b", 0.4342, 0, "1/6"], ["H", "6c", 0.0463, 0.1001, 0.1304], ["S", "6c", 0.0109, 0.4525, 0.5865], ["O", "3b", 0.0786, 0, "1/6"], ["O", "6c", 0.1204, 0.6166, 0.155], ["O", "6c", 0.1313, 0.3905, 0.0146], ["O", "6c", 0.1309, 0.6376, 0.6592], ["O", "6c", 0.1622, 0.4079, 0.5263]], "relaxed_in": "r²SCAN+U (U = 1 eV on uranium)", "starting_structure": "a measured one from the Crystallography Open Database"}, "values": {"conductivity_W_per_m_K": null}, "ground_state": {"method": "r²SCAN+U", "program": "our DFT code", "energy_above_hull_meV_per_atom": 14, "magnetic_order": "ferromagnetic", "kind_of_order_is_decided_in_this_method": false}, "notes_on_the_results": {"notes": ["No conductivity was calculated, since the Boltzmann equation needs every phonon to be real.", "There are imaginary modes at 4 of the 4 wavevectors that were calculated. The lowest calculated mode is 155i cm⁻¹ at Γ. It has 52% of its kinetic energy on O and 45% on H. H moves furthest. So the crystal would distort at 0 K, unless zero-point motion prevents it. Heat can make such a structure stable, which harmonic phonons can't show.", "The remaining notes are on the crystal's structure and ground state.", "The magnetic order is undecided, since the lowest states are too close to rank with confidence.", "The ground state's band edges weren't searched for again with spin–orbit coupling, so its gap with that may be too wide."]}, "run_times": {"this_property": ["Our DFT code, r²SCAN+U single point, 210 runs (spin-polarised): from 2.2 min (45 atoms, 4×4×4 k-mesh) to 70 min (90 atoms, 32 k-points) on 16 vCPUs (Intel Xeon), summing to 116 h.", "Our DFT code, PBEsol+U single point, 3 runs (45 atoms, spin-polarised): from 29 s (36 k-points) to 81 s (81 k-points) on 16 vCPUs (Intel Xeon), summing to 3.2 min.", "Our DFT code, PBEsol+U search for the lowest filling of the orbitals (45 atoms, 9 k-points, spin-polarised, light settings): 3.9 min on 4 vCPUs (Intel Xeon).", "Our DFT code, PBEsol+U relaxation (45 atoms, 36 k-points, spin-polarised, 10 steps): 6.8 min on 16 vCPUs (Intel Xeon).", "Our DFT code, PBEsol+U single point with band energies, 2 runs (45 atoms, 81 k-points, spin-polarised): 1.7 min (bands at 16 k-points) and 1.9 min (bands at 25 k-points) on 16 vCPUs (Intel Xeon).", "Our DFT code, PBEsol+U DFPT permittivity and Born charges with their ground state (45 atoms, 36 k-points, spin-polarised): 36 min on 16 vCPUs (Intel Xeon).", "phonopy, phonon spectrum and thermal properties from given force constants (45 atoms): 19 s on 4 vCPUs (AMD EPYC).", "phonopy, phonon density of states from given force constants (45 atoms): 8 s on 4 vCPUs (AMD EPYC).", "Together these used 1863 vCPU-hours."]}}